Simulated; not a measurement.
{"step": "BOC(CF3)(CHC(CF3)(O))* → hfac* + B*", "abbreviations": {"hfac": "hexafluoroacetylacetonate, C5HO2F6"}, "face": "Rh(211)", "about": "Part of a network of reactions for the thermal atomic layer deposition of Rh on itself. The slab was cut from the crystal at rev-vdW-DF2's lattice (a = 3.811 Å), and is 8.4 Å thick, with its lowest 50% of atoms held. It has (111) terraces three atoms wide, between (100) steps. In rev-vdW-DF2's tests of this slab with Cl, CO and an adatom, a finer k-mesh than the energies' moved an energy of adsorption by up to 0.02 eV (1.3%), a wider cell (where the site was the same) by 0.006 eV (0.4%), and more held layers by 0.03 eV (1.7%), where the percentages are of those energies' mean size. The clean slab has no moment in rev-vdW-DF2, but r²SCAN+rVV10 has a magnetic state that is 2 meV an atom lower, which isn't used.", "method": "Plane-wave PAW DFT in our DFT code. rev-vdW-DF2 made the structures and vibrations, from starts that learned potentials proposed, and r²SCAN+rVV10, optB88-vdW and RPBE are single points on those structures. optB88-vdW is close kin to rev-vdW-DF2, so their agreement shows little, and RPBE has no dispersion, so it binds large fragments too weakly. A star marks what is adsorbed. Each fragment is alone in its cell on a clean face, where a film that grows is crowded and rough. Energies are electronic, with no zero-point energy unless they say so. The slab is Rh120, with its lowest 60 atoms held, in a cell of 1.78 nm² by 25 Å, with a dipole correction. Its k-mesh is 2×2 shifted for structures and 2×2 shifted for energies, which are extrapolated from a Gaussian smearing of 0.2 eV. Each energy had a search for lower electronic states. rev-vdW-DF2's also tested for a magnet, and the other methods have spin only where it found one. Wavenumbers are with the slab held still, so by the reduced mass the stretch of a bond to one of its atoms is too low, by up to about half where that atom is much the lighter. Reactants and products are each at their lowest found, and apart, from runs that aren't among those timed here. Atoms count as bonded within 1.22 times the sum of their covalent radii plus 0.1 Å, and hollows of different stacking aren't told apart.", "search": "The learned potential PET-MAD began 18 scans and 40 guesses with the bonds half made, and refined the lowest, which it also tried at 24 other places. Another learned potential climbed from 32 copies of the lowest tops. DFT tried 4 of the lowest paths, and a lower one may exist. Moves between sites and conformers are taken to be faster than the step. One calculator jumped between all these structures, which is the likely cause of any warning on its trajectory's energy.", "known_errors": ["Against 15 barriers of small molecules on Ru, Rh, Ir and NiAl, derived from measurements (three are those of functionals that match molecular beams, one of them RPBE), the mean absolute error was 0.41 eV (46% of the mean size) in rev-vdW-DF2, 0.50 (55%) in r²SCAN+rVV10, 0.35 (39%) in optB88-vdW and 0.16 (18%) in RPBE. On average rev-vdW-DF2 put the 7 from the gas 0.56 eV (77%) too low, the 5 splittings on the surface 0.29 eV (31%) too low and the 3 recombinations 0.28 eV (22%) too high. In rev-vdW-DF2, 29 differences between them of over 0.2 eV (0.87 on average) were 58% off, and 86% had the right sign. So rev-vdW-DF2 missed our pass mark (0.2 eV and 25%, with differences under 50% off and 85% right in sign). RPBE met it. Trends between faces are barely tested. No measured case had a halogen, a precursor or a large ligand, or was on Mo or a silicide.", "A random 162 steps were searched again on PET-MAD alone, about three times as hard and from another seed. In rev-vdW-DF2 its top was over 0.1 eV lower (about 14% of a typical barrier) in 24, and that much higher in 11. Only 10 of the lower ones were converged saddles that lead to the products, and those were at most 0.5 eV lower.", "As a test of the program alone, VASP made r²SCAN+rVV10 single points on the same structures for 1099 steps of smaller fragments without spin. Its barriers differed from our DFT code's by a mean 0.004 eV (0.6% of their mean size), and by at most 0.03."], "outcome": "The top is a saddle that was converged on DFT's forces, with a negative curvature along its mode. DFT relaxations from its two sides gave the structures before and after it. Those could stop at 0.05 eV/Å, so either may be a shelf and no true minimum.", "top_above_the_reactants_eV": {"rev-vdW-DF2": 1.45, "r²SCAN+rVV10": 1.53, "optB88-vdW": 1.45, "RPBE": 1.0, "range": "0.53 eV, 39% of their mean size (0.08 eV without RPBE)"}, "reaction_energy_eV": {"rev-vdW-DF2": 0.57, "r²SCAN+rVV10": 0.46, "optB88-vdW": 0.62, "RPBE": 0.56, "range": "0.16 eV, 29% of their mean size (0.16 eV without RPBE)", "signs": "agree"}, "rates": {"about": "By transition-state theory, at kT/h over the highest in free energy of the top and the two sides, with no tunnelling, diffusion or count of equivalent paths. Where two fragments meet, a constant is per site, and is to be multiplied by both coverages. The adsorbate's atoms vibrate harmonically on a rigid slab, with imaginary modes and those under 50 cm⁻¹ raised to that, which understates the entropy of what is loosely bound.", "°C": [200, 300, 400], "forward": {"rev-vdW-DF2_zero_point_change_to_the_top_eV": -0.03, "rev-vdW-DF2_prefactor_over_the_top_at_300_°C_per_s": "2.9e+13", "log10_rate_constant_per_s": {"rev-vdW-DF2": [-1.8, 0.9, 2.8], "r²SCAN+rVV10": [-2.6, 0.2, 2.2], "optB88-vdW": [-1.7, 1.0, 2.9], "RPBE": [3.0, 4.9, 6.2], "range": [5.6, 4.7, 4.0], "range_without_RPBE": [0.9, 0.8, 0.7]}}, "backward": {"rev-vdW-DF2_zero_point_change_to_the_top_eV": -0.01, "rev-vdW-DF2_prefactor_over_the_top_at_300_°C_per_s": "2.0e+13", "log10_rate_constant_per_s": {"rev-vdW-DF2": [3.9, 5.5, 6.7], "r²SCAN+rVV10": [1.9, 3.9, 5.3], "optB88-vdW": [4.6, 6.1, 7.2], "RPBE": [8.6, 9.4, 10.0], "range": [6.7, 5.5, 4.7], "range_without_RPBE": [2.7, 2.2, 1.9]}}}, "in_rev-vdW-DF2": {"apart": {"BOC(CF3)(CHC(CF3)(O))*": "B to 4 Rh; C to 1 Rh (×3); O to 2 Rh", "B*": "B to 5 Rh", "hfac*": "O to 2 Rh (×2); C to 1 Rh (×3)"}, "along_the_path": {"before": {"eV_against_the_top_on_the_structures_mesh": -1.31, "parting_B1–O2_Å": 1.39, "bonded": "B to 4 Rh; C to 1 Rh (×3); O to 2 Rh"}, "top": {"eV_against_the_top_on_the_structures_mesh": 0.0, "parting_B1–O2_Å": 2.39, "bonded": "B to 5 Rh; C to 1 Rh (×2); O to 2 Rh"}, "after": {"eV_against_the_top_on_the_structures_mesh": -0.01, "parting_B1–O2_Å": 2.76, "bonded": "B to 5 Rh; C to 1 Rh (×2); O to 2 Rh"}}, "at_the_top": {"bonds_to_the_slab_Å": {"B1–Rh(s)": [2.05, 2.05, 2.06, 2.06, 2.55], "C4–Rh(s)": [2.16], "C6–Rh(s)": [2.1], "O7–Rh(s)": [2.12, 2.16]}, "own_bonds_Å": {"O2–C3": 1.24, "C3–C4": 1.47, "C4–C6": 1.49, "C6–O7": 1.34, "C6–C8": 1.53, "C8–F9": 1.35, "C8–F10": 1.36, "C8–F11": 1.36, "C3–C12": 1.56, "C12–F13": 1.35, "C12–F14": 1.36, "C12–F15": 1.35}, "bader_charge_e": -0.53, "bader_charges_e": {"B1": 0.3, "O2": -1.08, "C3": 0.94, "C4": -0.11, "C6": 0.56, "O7": -0.95, "C8": 1.75, "F9": -0.63, "F10": -0.61, "F11": -0.64, "C12": 1.75, "F13": -0.61, "F14": -0.63, "F15": -0.64}, "work_function_eV": {"clean": 5.14, "with_it": 5.57}, "d_band_centre_of_the_bonded_atoms_when_clean_eV": -1.78, "largest_move_of_a_slab_atom_Å": 0.14, "wavenumbers_cm-1": "50i 32 41 44 53 54 61 90 148 173 209 224 243 268 301 330 365 427 448 455 490 503 515 526 536 560 593 666 683 711 729 808 907 978 1054 1062 1094 1116 1120 1195 1235 1266 1319 1548 2961", "structure_Å": "B1 0.00 0.00 -0.11; O2 0.70 0.74 2.06; C3 1.90 1.02 2.11; C4 2.93 0.14 1.53; H5 2.51 -0.88 1.56; C6 4.38 0.10 1.86; O7 5.23 1.11 1.65; C8 4.77 -0.78 3.05; F9 6.11 -0.93 3.16; F10 4.32 -0.23 4.21; F11 4.22 -2.02 2.95; C12 2.20 2.34 2.89; F13 1.72 2.21 4.14; F14 1.56 3.38 2.30; F15 3.50 2.65 2.98; Rh(s) -1.39 -0.28 -2.23; Rh(s) 0.54 1.53 -1.37; Rh(s) 1.10 -1.20 -1.35; Rh(s) -1.18 -1.67 0.08; Rh(s) -1.73 1.09 0.08; Rh(s) 2.94 0.59 -0.59; Rh(s) 5.36 -0.35 0.07; Rh(s) 4.80 2.43 0.05"}}, "notes": ["Whatever has over nine atoms other than H is in a wider cell than the rest. Each energy is taken against its own cell's clean slab."], "run_times": ["a search for a fragment's poses with the learned potential PET-MAD (135 atoms): 1,398 s on 16 vCPUs (AMD EPYC).", "a search for a step's saddles with the learned potential PET-MAD (135 atoms): 1,521 s on 16 vCPUs (AMD EPYC).", "rev-vdW-DF2 search for a saddle and its ends in our DFT code, with the learned potential PET-MAD choosing the steps, 2 runs (135 atoms): 2,925 to 3,557 s each on 16 vCPUs (Intel Xeon).", "rev-vdW-DF2 relaxation of a slab in our DFT code (120 atoms): 124 s on 16 vCPUs (AMD EPYC).", "rev-vdW-DF2 single point on a slab in our DFT code, with a search for lower electronic states, 3 runs (120 to 135 atoms): 351 to 678 s each on 16 vCPUs (AMD EPYC, Intel Xeon).", "r²SCAN+rVV10 single point on a slab in our DFT code, with a search for lower electronic states, 2 runs (120 to 135 atoms): 295 to 628 s each on 16 vCPUs (AMD EPYC, Intel Xeon).", "optB88-vdW single point on a slab in our DFT code, with a search for lower electronic states, 2 runs (120 to 135 atoms): 85 to 194 s each on 16 vCPUs (AMD EPYC).", "RPBE single point on a slab in our DFT code, with a search for lower electronic states, 2 runs (120 to 135 atoms): 135 to 174 s each on 16 vCPUs (Intel Xeon).", "searches for saddles and their ends with a learned potential, and not DFT (135 atoms): 35 s on one shared H100.", "rev-vdW-DF2 force constants of an adsorbate by finite differences in our DFT code, 3 runs (135 atoms): 1,588 to 4,532 s each on 16 vCPUs (AMD EPYC, Intel Xeon)."]}